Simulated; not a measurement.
{"property": "core-level binding energies and their shifts (XPS)", "surface": "α-cristobalite SiO₂(101) with 4.9 single silanols per nm²", "species": "Mo(C6H6)2 (bis(benzene)molybdenum), adsorbed whole. No atom of it is within bonding distance of the surface, and it has no ordinary hydrogen bond.", "structure_from": "r²SCAN+rVV10 in our DFT code relaxed it, after a search with a learned potential. It's the lowest structure found in which the adsorbate stays whole, and its reactions, which may lead lower, weren't searched for. In that functional it lies at -0.84 eV from the clean slab and the free adsorbate.", "series": ["Core levels after adsorption of compounds of Mo on α-cristobalite SiO₂(101) with 4.9 single silanols per nm², changing the ligands", "Core levels after adsorption of Mo(C6H6)2 on hydroxylated crystalline oxides, changing the oxide", "Core levels after adsorption of Mo(C6H6)2 on the metals, nitrides and oxides that meet in selective deposition, changing the surface"], "slab": "The slab was cut from the bulk crystal, with two sheets of tetrahedra. Its lowest layers are held at the bulk's places, and their cut bonds are capped with H. Its top was annealed with the learned potential PET-MAD-S 1.6, and r²SCAN+rVV10 then chose among several forms. Here its cell has 64 O, 32 Si, 28 H, Mo and 12 C in all, on 1.63 nm², which makes 0.61 of the added species per nm².", "definition": "A binding energy is the energy that takes one electron out of that atom's core shell, with the other electrons relaxed and the nuclei held, as in the main line of an X-ray photoelectron spectrum (XPS). It counts from the clean face's vacuum level, with the substrate's own lines held where they are on the clean face, as spectra are aligned in practice. A measured spectrum counts from the sample's Fermi level, and so lies several eV lower, so it's the distances between the lines here, the substrate's included, that compare with one. A shift is this line less the other, so that a positive one is a higher binding energy. Its initial-state part is the change in the depth of the shell's Kohn–Sham level without a hole, and its final-state part is the rest, which is negative where the hole is better screened. Satellites, multiplets and vibrations are left out.", "method": "Plane-wave PAW DFT in VASP 6.6.1, in r²SCAN, HSE06 and PBEsol, all on that one structure, with a cutoff of 450 eV, real-space projectors, Gaussian smearing of 0.05 eV, the Γ point, and the Coulomb kernel cut off across the vacuum. The PAW files are O, Si_GW, H, Mo_sv and C. Each energy is the difference of two self-consistent total energies, with and without the hole (ΔSCF). The hole is spherical and has no spin, and the rest of the core is frozen. The runs have no spin. The electron leaves the slab. Our own classical correction turns the thin slab, with a hole in every cell, into a thick solid with one hole. It treats the hole as a charge in a layered dielectric (after Komsa and Pasquarello, Phys. Rev. Lett. 110, 095505, 2013), whose permittivity is the slab's own answer to a field in r²SCAN. With a hole the bands' fillings are held, with few or no empty bands, so VASP's warnings of too few bands and of their order are expected. The energy is minimised until a step gains under 3 meV, or for at most 16 steps (twice, if those still gain over 30), in PBEsol from the ground state's orbitals, and then in each other functional from the last one's. That aims at the state which grows out of the ground state, though where the hole pulls an empty level down, electrons can drift into it. Charges are Bader's, from critic2, and count the hole's own. They're only a rough guide to a shift, since a hole makes its atom's basin swell, and the border between two atoms of one element moves easily. So a species' gain of Bader electrons overstates what the hole draws from the slab, most of all where its atom is bonded to the surface. A bond here is a distance within about 0.4 Å of the sum of two covalent radii.", "scale": "", "known_errors": "Our lab check was on OH, water and small molecules on oxides, half of them on TiO₂. r²SCAN missed 14 measured shifts between two lines of one element in one sample by 0.30 eV on average, or 11% of their mean size (HSE06 by 0.31 eV and PBEsol by 0.29 eV), and by 1.1 at most, and had the right sign in 14 of the 14 of 0.2 eV or more. It missed 4 distances between lines of unlike elements by 0.34 eV on average, or 0.16% (HSE06 by 0.26 eV and PBEsol by 0.53 eV), and by 0.5 at most. That met our own marks. It had no case like this one, with such a species on this sort of substrate, so these values' errors may be larger. A transition metal's own line in a compound is less sure: r²SCAN missed 6 measured shifts of Ti, Cr, Fe and Co between gases by 0.45 eV on average, or 18% (HSE06 by 0.30 eV). The scale of Mo is set in a metallic crystal, and carries over to other materials less well. On such scales r²SCAN's binding energies of gases were off from measurements by -0.1 to +0.1 eV for Sn, -1.2 to -0.3 eV for Ti, -1.1 to -0.3 eV for Cr, +0.3 to +0.4 eV for Fe and +0.2 to +0.9 eV for Co (at most 0.3%), and no other element was tested. A distance between such a line and another element's has that error too, and shifts between like compounds should be surer. On the molecules by which we chose the PAW files, r²SCAN's shifts differed on average from those of all-electron PySCF, whose whole core relaxes, by 0.17 eV for Mo (3%; 4 molecules; 0.04 eV in the final-state part alone), 0.05 eV for C (1%; 10 molecules; 0.03 eV in the final-state part alone), 0.03 eV for O (2%; 8 molecules; 0.05 eV in the final-state part alone) and 0.18 eV for Si (7%; 6 molecules; 0.11 eV in the final-state part alone). In tests on a few insulators and semiconductors, a line moved by 0.03 eV on average and 0.16 at most with the holes twice as far apart, at the same coverage (21 holes, in PBEsol); by 0.03 eV on average and 0.10 at most with a thicker slab (9 holes, in PBEsol); by 0.01 eV on average and 0.08 at most with a finer k-mesh (15 holes, in PBEsol); by 0.03 eV on average and 0.13 at most with a cutoff of 600 eV and exact projectors (9 holes, in r²SCAN). Between our thin slabs of one compound, the distance of the substrate's own lines from each other varies by up to about 0.4 eV (0.7 in SrTiO₃). No shift of a surface species from a free molecule was checked against measurements, and such a one also has the error of the face's vacuum level. The lines are for this coverage, and include the field of the species in the other cells. In three PBEsol tests outside metals, a quarter of the coverage moved a line by 0.14 to 0.37 eV, or 14 to 27% of the species' change to the vacuum level. A line also depends on its structure: bonds 0.02 Å shorter moved one molecule's Hf 4f by 0.22 eV.", "substrate": {"about": "Its own lines are of a hole on one atom near the clean slab's middle, which is only 4 Å under its outermost atoms, moved by their initial-state shifts to the mean of that element's atoms there.", "binding_energy_eV": {"Si 2p3/2": {"r²SCAN": 108.64, "HSE06": 108.69, "PBEsol": 108.4}, "O 1s": {"r²SCAN": 537.97, "HSE06": 537.95, "PBEsol": 537.94}}, "electronic_permittivity_in_the_slab's_middle_in_r²SCAN": 2.2, "change_of_the_vacuum_level_from_the_clean_face's_in_r²SCAN_eV": -0.53}, "lines": [{"line": "Mo 3d5/2", "atom": "Mo1", "which_is": "Mo in Mo(C6H6)2 (which has no bond to the surface), bonded to 12 C", "atoms_like_it_with_itself": 1, "bond_lengths_ang": {"C": "2.27 to 2.32"}, "height_over_the_clean_face's_outermost_heavy_atom_ang": 2.6, "binding_energy_eV": {"r²SCAN": 232.6, "HSE06": 232.68, "PBEsol": 232.7}, "shifts": [{"from": "free Mo(C6H6)2's Mo bonded to 12 C", "eV": {"r²SCAN": 0.18, "HSE06": 0.16, "PBEsol": 0.14}, "initial-state_part_in_r²SCAN_eV": 0.8, "final-state_part_in_r²SCAN_eV": -0.62}], "in_r²SCAN": {"bader_charge_without_and_with_the_hole_e": [0.96, 0.8], "species'_gain_of_bader_electrons_with_the_hole": 0.07, "correction_for_the_hole's_images_already_included_eV": 2.31}}, {"line": "C 1s", "atom": "C2", "which_is": "C in Mo(C6H6)2 (which has no bond to the surface), bonded to H, 2 C and Mo", "atoms_like_it_with_itself": 12, "bond_lengths_ang": {"H": [1.08], "C": [1.41, 1.42], "Mo": [2.29]}, "height_over_the_clean_face's_outermost_heavy_atom_ang": 3.8, "binding_energy_eV": {"r²SCAN": 290.04, "HSE06": 290.09, "PBEsol": 290.14}, "shifts": [{"from": "free Mo(C6H6)2's C bonded to H, 2 C and Mo", "eV": {"r²SCAN": 0.09, "HSE06": 0.09, "PBEsol": 0.06}, "initial-state_part_in_r²SCAN_eV": 0.64, "final-state_part_in_r²SCAN_eV": -0.55}], "in_r²SCAN": {"bader_charge_without_and_with_the_hole_e": [-0.11, -1.25], "species'_gain_of_bader_electrons_with_the_hole": 0.05, "range_of_the_like_atoms'_initial-state_shifts_from_this_one_eV": [-0.1, 0.04], "correction_for_the_hole's_images_already_included_eV": 2.35}}], "agreement_of_the_functionals": {"shifts_whose_sign_they_agree_on": 1, "shifts_whose_sign_they_disagree_on": 0, "other_shifts_within_0.1_eV_of_zero_in_one_or_more": 1, "their_mean_span": "0.04 eV, or 27% of the shifts' mean size"}, "structure": {"about": "In Å, with z along the outward normal. The atoms with lines are numbered, and the rest of the species and the slab's nearest atoms follow.", "cell_ang": [[12.857, 0.0, 0.0], [-2.052, 12.692, 0.0], [0.0, 0.0, 24.0]], "atoms": ["Mo1 0.00 0.00 0.00", "C2 1.72 0.94 1.19", "C 1.45 -0.35 1.72", "C 2.04 1.08 -0.18", "C 2.07 -0.06 -1.02", "C 1.78 -1.34 -0.50", "C 1.48 -1.49 0.88", "H 1.19 -0.46 2.77", "H 1.69 1.81 1.84", "H 2.29 2.05 -0.59", "H 2.32 0.04 -2.07", "H 1.79 -2.21 -1.15", "H 1.24 -2.46 1.28", "C -1.60 -0.15 -1.62", "C -1.74 -1.25 -0.74", "C -1.91 -1.02 0.65", "C -1.93 0.30 1.16", "C -1.79 1.40 0.28", "C -1.64 1.17 -1.11", "H -1.46 -0.32 -2.68", "H -1.69 -2.27 -1.12", "H -2.00 -1.87 1.33", "H -2.04 0.46 2.22", "H -1.81 2.41 0.67", "H -1.57 2.02 -1.79", "H 0.59 1.72 -2.13", "O -1.13 -4.03 -2.60", "O 1.54 0.12 -4.42", "H -4.04 -0.73 -1.91", "O -0.82 1.07 -4.75", "O -3.33 1.05 -3.94", "O 0.80 2.24 -2.93", "H 4.52 1.46 -2.47", "O 4.68 -0.98 -2.92", "O -2.16 -2.38 -4.34", "O 4.40 2.42 -2.53", "O 0.42 -2.25 -3.91", "H -3.64 -4.13 -2.53", "O -2.09 3.32 -4.53", "Si -2.27 1.76 -4.92", "H -0.91 -4.96 -2.56", "Si 0.70 1.50 -4.37", "Si -0.84 -3.26 -4.01", "Si 1.45 -1.43 -4.85", "O 2.92 -2.04 -4.62", "O -4.81 -0.62 -2.49", "Si -4.56 0.01 -3.96", "H 5.54 -1.10 -2.50", "H -1.79 5.36 -2.64"]}, "run_times": ["the ground state of a slab in VASP, in PBEsol and then r²SCAN and then HSE06, with its answer to a field (137 atoms): 1,687 s on 16 vCPUs (Intel Xeon).", "a core hole of a slab in VASP, in PBEsol and then r²SCAN and then HSE06, 2 runs (137 atoms): 1,319 to 1,325 s each on 16 vCPUs (AMD EPYC)."]}